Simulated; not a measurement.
{"formula": "CaRh3ZnSi", "space_group": "P-6m2", "property": "optical response and colour of a metal", "method": {"name": "r²SCAN", "program": "dft", "known_error": "In our tests on 21 metals, its reflectance near 633 nm missed the measured one by 4 percentage points in the median, but by 19 to 28 in copper, TiN and AuAl₂, and in an earlier test by 38 in VN."}, "notes": ["The spectrum is that of independent particles, without local fields or spin–orbit coupling. The free electrons' damping isn't calculated, but taken as 0.1 eV. The transitions between bands are smeared by 0.1 eV, and their lifetimes, which would smooth peaks and dips, are left out.", "A reflectance is a flat surface's at normal incidence, and the colour is that of its mirror reflection in daylight. They and ε are means over polarisations. The film is free-standing and has that mean ε, and the sunlight is AM1.5G. The sphere is far smaller than the wavelength, and a value for a range is a mean over photon energy. The dip is the lowest clear local minimum from 390 to 750 nm, and its place is only rough.", "The lowest plasmon is taken as the first energy at which ε₁ rises through zero with an ε₂ under 2, or under 5 if that zero is sharp. The strongest peak of energy loss can lie far higher. Over 8 eV ε₁ often grazes zero, so the plasmon can be many eV wide, and another zero could have counted. Its energy hasn't been tested against measurement."], "values": {"unscreened_plasma_energy_of_free_electrons_eV": 4.94, "least_unscreened_plasma_energy_over_polarisations_eV": 3.06, "polarisation_of_plasmon_and_onset": "along c", "lowest_plasmon_eV": 11.73, "interband_onset_eV": null, "reflectance_percent": {"450 nm": 51, "550 nm": 64, "633 nm": 63, "650 nm": 63}, "permittivity_at_633_nm": {"ε1": -8.1, "ε2": 13}, "dip_in_reflectance": {"wavelength_nm": 600, "reflectance_percent": 61}, "interband_ε2": {"0.5 eV": 46, "0.75 eV": 46, "1 eV": 45, "1.25 eV": 32, "1.5 eV": 19, "2 eV": 13, "3 eV": 7.1, "5 eV": 5.6}, "plasmonic_quality_−ε1/ε2_at_633_nm": 0.6, "colour_CIELAB": {"L*": 83, "a*": -6, "b*": 10, "C*": 12}, "sunlight_absorbed_by_an_opaque_piece_percent": 35, "daylight_through_a_10_nm_film_percent": 32, "width_of_hyperbolic_range_eV": 0.0, "absorption_of_a_small_sphere_in_water_um2_per_um3": {"400 to 700 nm": 24, "700 to 1350 nm": 4.7}, "mean_interband_ε2_from_800_to_2500_nm": 38}, "structure": {"cell": {"a": 5.644, "c": 3.599}, "sites": [["Ca", "1a", 0, 0, 0], ["Rh", "3k", 0.5048, 0.4952, 0.5], ["Zn", "1c", "1/3", "2/3", 0], ["Si", "1e", "2/3", "1/3", 0]], "relaxed_in": "r²SCAN", "starting_structure": "a calculated one from the Open Quantum Materials Database"}, "ground_state": {"method": "r²SCAN", "program": "dft", "energy_above_hull_meV_per_atom": 51, "magnetic_order": "none"}, "notes_on_the_results": {"notes": ["The free electrons' plasma energy is 4.94 eV (3.1 across c and 7.4 along c). The plasmon is given for light polarised along c, where the crystal conducts best. That polarisation's ε₁ first rises through zero at 4.76 eV, but with an ε₂ of 4.1 that is too damped to count as a plasmon. With such a loss a zero counts only if its width is under a fifth of its energy, and this one's width is 1.16 eV. The lowest zero that is sharp, or has little loss, is the plasmon at 11.73 eV.", "Up to 8 eV, the mean ε₂ of the transitions between bands has a local peak of 55 at 0.9 eV. For light polarised along c, the ε₂ of the transitions between bands is already over 1 at 0.3 eV, the lowest energy that is looked at, so no onset is given. A clear window, in which it stays under 1 just above the plasmon, is looked for only where the plasmon lies under 5 eV.", "At 633 nm, by axis, ε is −1.9 + 15i across c and −20 + 9.5i along c. Depending on the polarisation, it reflects 52% across c and 84% along c, a contrast of 32 points.", "The absorption of a small sphere of it in water has no strong, clear peak between 0.5 and 5 eV, but rises to 65 μm² per μm³ by 5 eV. The sphere's plasmon needs ε₁ near −3.5 and a small ε₂.", "From 5.03 eV to 6.49 eV, ε₁ is negative for one polarisation and positive for another, and that is the widest of several such stretches. But to count as hyperbolic it has to be larger in size than ε₂ in both, and no such range is 0.05 eV wide. Within that stretch it comes nearest at 5.76 eV, where ε is 1.1 + 6.0i across c and −0.89 + 4.7i along c."]}, "run_times": {"this_property": ["r²SCAN single point with independent-particle optics (6 atoms, 768 k-points, 91 bands, k·p interpolation between the k-points): 86 s on 4 vCPUs (Intel Xeon)."]}}